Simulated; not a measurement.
{"formula": "TaO2", "space_group": "P4_2/mnm", "property": "shifts of the vibrations at Γ with pressure", "method": {"name": "harmonic modes at Γ, from force constants by perturbation theory in r²SCAN, in cells with 2% less and more volume, with the shape and atoms relaxed", "program": "The DFT code, with our own scripts for the modes and their slopes", "known_error": "In our only test on a metal, Sb, the slope was nearly twice the measured one, while in 14 insulators without moments, half of 62 measured slopes, all under 10 cm⁻¹ per GPa, were met within 0.4."}, "notes": ["A Grüneisen parameter is −d ln ν/d ln V, and a slope is that times the frequency over the bulk modulus, both at zero pressure and 0 K.", "In our tests, two codes' Grüneisen parameters differed by up to 0.15 for lines above 170 cm⁻¹, and mostly by up to 0.4 for those from 90 to 150, and none under 90 was compared. For a line near 90 cm⁻¹ that pressure softens fast, they were −5.9 and −4.4.", "The k-points can move a metal's low modes far: in our tests a denser mesh raised one by half in one metal, and made a large imaginary one real in another.", "The values leave out spin–orbit coupling.", "The remaining notes are on the crystal's structure and ground state.", "A real form can lie above another if it is made at high pressure or temperature. DFT can also misrank two forms, as r²SCAN puts rutile above anatase, and hcp Co above bcc."], "caution": "Some of these results are doubtful; see the notes after them.", "values": {"highest_mode_slope_cm-1_per_GPa": 6.3, "highest_mode_gruneisen_parameter": 2.42, "least_gruneisen_parameter_of_modes_from_50_cm-1": -10.9, "modes": [{"frequency_cm-1": 92, "symmetry": "B1u", "allowed_in": "neither Raman nor infrared", "gruneisen_parameter": -2.6, "slope_cm-1_per_GPa": -0.9, "kinetic_energy_and_motion": "Ta 92%"}, {"frequency_cm-1": 116, "symmetry": "B1g", "allowed_in": "Raman", "gruneisen_parameter": -10.9, "slope_cm-1_per_GPa": -4.5, "kinetic_energy_and_motion": "O 100%"}, {"frequency_cm-1": 233, "symmetry": "Eu", "allowed_in": "infrared", "gruneisen_parameter": 0.81, "slope_cm-1_per_GPa": 0.7, "kinetic_energy_and_motion": "Ta 51%, O 49%"}, {"frequency_cm-1": 246, "symmetry": "A2u", "allowed_in": "infrared", "gruneisen_parameter": 3.16, "slope_cm-1_per_GPa": 2.8, "kinetic_energy_and_motion": "O 85%, Ta 15%; stretches Ta–O"}, {"frequency_cm-1": 263, "symmetry": "Eu", "allowed_in": "infrared", "gruneisen_parameter": 0.02, "slope_cm-1_per_GPa": 0.0, "kinetic_energy_and_motion": "Ta 58%, O 42%"}, {"frequency_cm-1": 392, "symmetry": "B1u", "allowed_in": "neither Raman nor infrared", "gruneisen_parameter": 1.81, "slope_cm-1_per_GPa": 2.5, "kinetic_energy_and_motion": "O 92%; stretches Ta–O"}, {"frequency_cm-1": 419, "symmetry": "A2g", "allowed_in": "neither Raman nor infrared", "gruneisen_parameter": 0.1, "slope_cm-1_per_GPa": 0.1, "kinetic_energy_and_motion": "O 100%"}, {"frequency_cm-1": 454, "symmetry": "Eg", "allowed_in": "Raman", "gruneisen_parameter": 1.51, "slope_cm-1_per_GPa": 2.5, "kinetic_energy_and_motion": "O 100%"}, {"frequency_cm-1": 593, "symmetry": "A1g", "allowed_in": "Raman", "gruneisen_parameter": 2.93, "slope_cm-1_per_GPa": 6.2, "kinetic_energy_and_motion": "O 100%; stretches Ta–O"}, {"frequency_cm-1": 597, "symmetry": "Eu", "allowed_in": "infrared", "gruneisen_parameter": 2.38, "slope_cm-1_per_GPa": 5.1, "kinetic_energy_and_motion": "O 94%; stretches Ta–O"}, {"frequency_cm-1": 721, "symmetry": "B2g", "allowed_in": "Raman", "gruneisen_parameter": 2.42, "slope_cm-1_per_GPa": 6.3, "kinetic_energy_and_motion": "O 100%; stretches Ta–O"}], "bulk_modulus_GPa": 279, "percent_change_of_axes_for_1_percent_of_volume": {"a": 0.3, "c": 0.39}}, "structure": {"cell": {"a": 4.964, "c": 2.852}, "sites": [["Ta", "2a", 0, 0, 0], ["O", "4f", 0.285, 0.285, 0]], "relaxed_in": "r²SCAN", "starting_structure": "a calculated one from the Materials Project"}, "ground_state": {"method": "r²SCAN", "program": "dft", "energy_above_hull_meV_per_atom": 84, "magnetic_order": "none"}, "notes_on_the_results": {"notes": ["If it's really a metal, free electrons largely hide the infrared lines.", "Its harmonic spectrum, by frozen waves, has a mode of 91i cm⁻¹ at R, so the crystal may distort at 0 K, and all of this is for the undistorted structure.", "The remaining notes are on the crystal's structure and ground state.", "Another structure of this formula, in space group I4_1/a, lies 45 meV per atom below the crystal."]}, "run_times": {"this_property": ["r²SCAN relaxation in a fixed cell, 5 runs (6 atoms, 1,176 k-points): from 4 s (3 steps) to 7 s (1 step) on 16 vCPUs (AMD EPYC), summing to 28 s.", "r²SCAN DFPT Γ-point phonons with their ground state, 3 runs (6 atoms, 1,176 k-points): 93 s to 1.9 min each on 16 vCPUs (AMD EPYC), summing to 5.2 min.", "Together these used 91 vCPU-minutes."]}}